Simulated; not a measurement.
{"formula": "Cr3Ni12Cu", "space_group": "P4/mmm", "property": "plasma frequency and Fermi velocity", "method": {"name": "r²SCAN", "program": "The DFT code and BoltzTraP2 26.3.1", "known_error": "In our tests on 28 metals, its plasma frequencies missed the measured ones by 13% in the median and were mostly too high, most of all in the magnets Fe and FeSn, at 1.7 and 2.6 times the measured."}, "notes": ["BoltzTraP2 interpolated the bands from 1890 irreducible k-points. The sums over the Fermi surface are at 300 K, without spin–orbit coupling. The plasma frequency is Drude's, unscreened. All electrons are taken to have one mean free path λ, which isn't calculated. Correlations that make electrons heavier are left out.", "These are the figures of the magnetic order that is given, and can change much with that order.", "The remaining notes are on the crystal's structure and ground state.", "r²SCAN puts the magnetic metals Cr, Fe and Co too low in energy beside many of their compounds, so one that has been made can seem unstable, most of all where that element is among its competing phases.", "r²SCAN can give a metal moments that are too large, or that the real one lacks, and can choose the wrong order."], "values": {"plasma_frequency_eV": 3.31, "rms_fermi_velocity_1e5_m_per_s": 2.15, "resistivity_times_mean_free_path_1e-16_ohm_m2": 12.0, "lowest_plasma_frequency_eV": 1.78, "highest_plasma_frequency_eV": 3.85, "resistivity_times_mean_free_path_along_best_axis_1e-16_ohm_m2": 9.28, "resistivity_times_mean_free_path_along_worst_axis_1e-16_ohm_m2": 29.6, "spin_polarisation_of_current_percent": 7}, "structure": {"cell": {"a": 3.518, "c": 14.101}, "sites": [["Cr", "1a", 0, 0, 0], ["Cr", "2g", 0, 0, 0.2517], ["Ni", "1c", 0.5, 0.5, 0], ["Ni", "1d", 0.5, 0.5, 0.5], ["Ni", "2h", 0.5, 0.5, 0.2513], ["Ni", "4i", 0, 0.5, 0.1261], ["Ni", "4i", 0, 0.5, 0.3764], ["Cu", "1b", 0, 0, 0.5]], "relaxed_in": "r²SCAN", "starting_structure": "a calculated one from the Alexandria database"}, "ground_state": {"method": "r²SCAN", "program": "dft", "energy_above_hull_meV_per_atom": 31, "magnetic_order": "ferrimagnetic"}, "notes_on_the_results": {"notes": ["The plasma frequency is 3.85 eV in the ab plane and 1.78 along c, with a root mean square of 3.31.", "The resistivity times λ is 9.28 × 10⁻¹⁶ Ω m² in the ab plane and 29.6 along c, with a harmonic mean of 12.0.", "The mean plasma frequency is 2.42 eV for the majority spin and 2.25 eV for the minority spin, which add in squares. In these sums the two spins have 0.90 and 0.09 states per eV and atom, with root-mean-square velocities of 1.65 and 4.90 × 10⁵ m/s. With one relaxation time, the current's spin polarisation is 7%, in favour of the majority spin."]}, "run_times": {"this_property": ["r²SCAN single point with band energies, 24 runs (16 atoms, 1,350 k-points, spin-polarised): from 45 s to 1.8 min (both of those: bands at 160 k-points) on 16 vCPUs, summing to 26 min.", "BoltzTraP2, band interpolation and Boltzmann transport, 5 runs (16 atoms): from 11 s (36 bands, 57 irreducible k-points) to 52 s (36 bands, 1,890 irreducible k-points) on 4 vCPUs, summing to 1.7 min.", "Together these used 7.0 vCPU-hours."]}}